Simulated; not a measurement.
{"formula": "SrYScTe4", "space_group": "P2/m", "property": "Seebeck coefficient against doping and temperature", "of": {"carriers": "electrons"}, "method": {"name": "Boltzmann equation at a constant relaxation time, on HSE06's bands with spin–orbit coupling, as our own script fitted them to its levels and r²SCAN's", "program": "The DFT code and BoltzTraP2 26.3.1", "known_error": "In our tests on 16 doped crystals with gaps under 1 eV in r²SCAN, it missed 66 measured coefficients by 20 μV/K in the median, and nine in ten by under 70."}, "notes": ["BoltzTraP2 interpolated the bands from 370 k-points that symmetry leaves distinct, and misses further points near the edges by about 1 meV.", "Each mass is that of one parabolic band with as many electrons and the same conductivity or Seebeck coefficient. Those are of the electrons alone, and count the undoped crystal's own among them.", "The values without an axis are for grains of all orientations side by side. In so low a symmetry the axes are the conductivity's principal ones, which are found anew at each doping and temperature.", "While one sign of carrier conducts, the coefficient depends on how the relaxation time changes with energy, and not on its length. The second set of values has scattering in proportion to the density of states, which in doped crystals missed measurements by more, nearly always falling short, and sometimes had the wrong sign.", "Doping only moves the Fermi level in the static crystal's bands, which is crude at 10²¹ per cm³. Phonon drag and polarons are left out, and whether the crystal can be so doped or so heated isn't calculated.", "The remaining notes are on the crystal's structure and ground state.", "Without spin–orbit coupling, a narrow gap in r²SCAN+rVV10 of a compound of Sb, Te, Hg or Tl can be too wide as well as too narrow.", "With spin–orbit coupling a gap in r²SCAN+rVV10 is usually too narrow, so it needn't be nearer the real one than the gap without."], "caution": "Some of these results are doubtful; see the notes after them.", "structure": {"cell": {"a": 7.324, "b": 4.351, "c": 7.895, "beta": 107.87}, "sites": [["Sr", "1a", 0, 0, 0], ["Y", "1f", 0, 0.5, 0.5], ["Sc", "1g", 0.5, 0, 0.5], ["Te", "2m", 0.2576, 0, 0.729], ["Te", "2n", 0.2764, 0.5, 0.2731]], "relaxed_in": "r²SCAN+rVV10", "starting_structure": "a calculated one, made by putting other elements into a structure from the Materials Project or the Crystallography Open Database and relaxing it with the learned potential PET-OMat"}, "values": {"net_doping_per_cm3": [1e+18, 1e+19, 1e+20, 1e+21], "seebeck_coefficient_microvolt_per_K": {"300 K": [-438, -247, -104, -37], "600 K": [-555, -360, -187, -71], "900 K": [-382, -427, -246, -98]}, "seebeck_coefficient_with_scattering_by_density_of_states_microvolt_per_K": {"300 K": [-375, -186, -44, -18], "600 K": [-468, -276, -106, -33], "900 K": [-95, -329, -158, -47]}, "seebeck_coefficient_by_axis_microvolt_per_K": {"best conducting": {"300 K": [-438, -246, -100, -35], "600 K": [-550, -355, -181, -69], "900 K": [-404, -422, -239, -97]}, "second": {"300 K": [-434, -243, -97, -33], "600 K": [-544, -350, -175, -64], "900 K": [-410, -413, -230, -93]}, "third": {"300 K": [-470, -284, -162, -48], "600 K": [-633, -442, -257, -85], "900 K": [-251, -494, -309, -110]}}, "conductivity_over_relaxation_time_1e18_per_ohm_m_s": {"300 K": [0.066, 0.65, 6.1, 49], "600 K": [0.061, 0.6, 5.8, 48], "900 K": [0.084, 0.56, 5.4, 46]}, "conductivity_over_relaxation_time_by_axis_1e18_per_ohm_m_s": {"best conducting": {"300 K": [0.1, 1.0, 9.5, 69], "600 K": [0.094, 0.93, 8.7, 68], "900 K": [0.12, 0.84, 8.0, 65]}, "second": {"300 K": [0.084, 0.83, 7.4, 49], "600 K": [0.073, 0.72, 6.7, 48], "900 K": [0.09, 0.63, 6.0, 45]}, "third": {"300 K": [0.01, 0.1, 1.4, 30], "600 K": [0.015, 0.16, 1.9, 30], "900 K": [0.039, 0.21, 2.3, 29]}}, "undoped_seebeck_coefficient_microvolt_per_K": {"600 K": 66, "900 K": 6}, "undoped_seebeck_coefficient_with_scattering_by_density_of_states_microvolt_per_K": {"600 K": 385, "900 K": 250}, "undoped_seebeck_coefficient_by_axis_microvolt_per_K": {"best conducting": {"600 K": -14, "900 K": -38}, "second": {"600 K": 236, "900 K": 136}, "third": {"600 K": -114, "900 K": -169}}, "undoped_conductivity_over_relaxation_time_1e18_per_ohm_m_s": {"600 K": 0.0032, "900 K": 0.065}, "undoped_conductivity_over_relaxation_time_by_axis_1e18_per_ohm_m_s": {"best conducting": {"600 K": 0.0045, "900 K": 0.089}, "second": {"600 K": 0.0037, "900 K": 0.073}, "third": {"600 K": 0.0015, "900 K": 0.032}}, "undoped_carriers_of_each_sign_per_cm3": {"600 K": 2.3e+16, "900 K": 5.2e+17}, "fermi_level_above_the_conduction_band_bottom_eV": {"300 K": [-0.06, 0.0, 0.11, 0.35], "600 K": [-0.19, -0.07, 0.08, 0.34], "900 K": [-0.34, -0.17, 0.03, 0.33]}, "conductivity_mass_in_electron_masses": {"300 K": [0.43, 0.43, 0.46, 0.57], "600 K": [0.46, 0.47, 0.49, 0.58], "900 K": [0.5, 0.5, 0.52, 0.61]}, "seebeck_mass_in_electron_masses": {"300 K": [0.65, 0.66, 0.81, 1.2], "600 K": [0.81, 0.82, 0.92, 1.2], "900 K": [0.95, 0.96, 1.0, 1.2]}, "highest_power_factor_over_relaxation_time_1e10_W_per_m_K2_s": {"300 K": 7.7, "600 K": 26, "900 K": 48}, "doping_at_that_power_factor_per_cm3": {"300 K": 4e+20, "600 K": 5e+20, "900 K": 6e+20}, "seebeck_coefficient_at_that_power_factor_microvolt_per_K": {"300 K": -60, "600 K": -101, "900 K": -129}, "with_a_coefficient_of_at_least_100_microvolt_per_K": {"highest_power_factor_over_relaxation_time_1e10_W_per_m_K2_s": {"300 K": 6.6}, "doping_at_that_power_factor_per_cm3": {"300 K": 1e+20}, "seebeck_coefficient_at_that_power_factor_microvolt_per_K": {"300 K": -101}}, "gap_of_these_bands_eV": 0.73}, "ground_state": {"method": "r²SCAN+rVV10", "program": "dft", "energy_above_hull_meV_per_atom": 36, "magnetic_order": "none"}, "notes_on_the_results": {"notes": ["The bands are r²SCAN's, corrected by a fit to HSE06's own levels at 50 k-points. Near the edges the fit misses a point that is left out of it by about 2 meV, on average.", "The bands have a gap of 0.73 eV, against a gap of 0.39 eV in r²SCAN with spin–orbit coupling. HSE06 was made self-consistent on a thin k-mesh, which can widen a narrow gap by about 0.05 eV.", "Within 0.3 eV of their bottom, the conduction bands have minima at Γ (one valley), at the zone-boundary point k = (0.5, 0.5, −0.5) (one valley, 0.10 eV higher) and at the zone-boundary point k = (0.5, 0.5, −0.5) (one valley, 0.24 eV higher). Here k is in the reciprocal axes of the conventional cell. Valleys with a barrier of under 15 meV between them count as one.", "The undoped crystal's own electrons and holes change the coefficient by 10 μV/K or more up to 10¹⁸ per cm³ at 900 K, and the second set's often at heavier doping and lower temperature too. Those values hang on the gap, and on giving electrons and holes the same relaxation time.", "The undoped values hang on the gap, and the coefficient above all on the assumption that electrons and holes have the same relaxation time. At 600 K they hold only for a perfect crystal, since a real one's defects can outnumber so few carriers. At 300 K the gap is too wide for the sums to give them.", "The highest power factor is sought among the dopings of 10¹⁷ to 10²¹ per cm³ that give the coefficient the carriers' own sign, and leave the Fermi level within 0.5 eV of the gap. At 300 K its coefficient is under 100 μV/K in size, so the carriers' own conduction of heat would leave a poor thermoelectric."]}, "run_times": {"this_property": ["r²SCAN single point, 2 runs (7 atoms): 6 s (36 k-points) and 13 s (168 k-points) on 4 vCPUs (AMD EPYC).", "r²SCAN single point with band energies (7 atoms, 100 k-points, bands at 144 k-points): 37 s on 16 vCPUs (Intel Xeon).", "r²SCAN single point with band energies (7 atoms, 100 k-points, bands at 15 k-points): 15 s on 4 vCPUs (AMD EPYC).", "r²SCAN+SOC single point with band energies, 8 runs (7 atoms, 80 k-points): from 9 s (bands at 10 k-points) to 72 s (bands at 89 k-points) on 16 vCPUs, summing to 3.7 min.", "Gaussian-process model of a hybrid's correction to the bands, 3 runs: 1 to 2 s each on 4 vCPUs (Intel Xeon), summing to 4 s.", "HSE06+SOC single point with band energies, 2 runs (7 atoms, 16 k-points, light settings): 71 s (bands at 18 k-points) and 2.3 min (bands at 22 k-points) on 16 vCPUs (Intel Xeon).", "BoltzTraP2, band interpolation and Boltzmann transport (7 atoms, 6 bands, 370 irreducible k-points): 14 s on 4 vCPUs (Intel Xeon).", "BoltzTraP2, band interpolation and search for valleys (7 atoms, 6 bands, 370 irreducible k-points): 12 s on 4 vCPUs (Intel Xeon).", "Together these used 2.1 vCPU-hours."]}}